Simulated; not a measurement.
{"formula": "AgPH2Se4", "space_group": "P1", "property": "relaxed structure and formation energy", "method": {"name": "r²SCAN", "program": "dft", "known_error": "On compounds other than oxides and halides in our tests, it missed measured formation enthalpies by 0.06 eV per atom and volumes by 1.6% on average. Its competing phases and elements may have used any of our builds. Put on one zero, their energies agreed within 0.13 meV per atom in nine of ten, but about one magnetic run in fifty ended in another state."}, "notes": ["The hull is built from a list of measured and predicted phases of these elements, in the same method. Most of those were relaxed by a learned potential and then loosely by DFT, which in a few left the potential's cell as it was.", "In our tests the cohesive energies of 22 transition metals missed by 0.4 eV per atom on average, and a compound carries its elements' errors in proportion.", "The formation energy leaves out zero-point energy, which matters with so much hydrogen.", "A label such as H1 counts that element's sites, in the structure's order.", "Our list of phases has no other structure of this formula, so none was compared.", "r²SCAN puts Cu's and Ag's filled d levels too high, so such a compound's gap is typically 0.6 to 1.1 eV too narrow, and can close."], "structure": {"cell": {"a": 5.949, "b": 6.19, "c": 6.582, "alpha": 116.36, "beta": 116.25, "gamma": 90.34}, "sites": [["Ag", "1a", 0, 0, 0], ["P", "1a", 0.7422, 0.2418, 0.505], ["H", "1a", 0.338, 0.0015, 0.5162], ["H", "1a", 0.6525, 0.53, 0.923], ["Se", "1a", 0.1018, 0.2132, 0.7742], ["Se", "1a", 0.4028, 0.899, 0.3025], ["Se", "1a", 0.6054, 0.5785, 0.7087], ["Se", "1a", 0.7462, 0.2946, 0.2055]], "relaxed_in": "r²SCAN", "before_relaxation": {"source": "a calculated one from the Alexandria database", "space_group": "P1", "cell": {"a": 5.908, "b": 6.259, "c": 6.597, "alpha": 115.67, "beta": 116.21, "gamma": 90.01}, "sites": [["Ag", "1a", 0, 0, 0], ["P", "1a", 0.7399, 0.2446, 0.5103], ["H", "1a", 0.3129, 0.033, 0.5307], ["H", "1a", 0.6607, 0.5357, 0.9326], ["Se", "1a", 0.1127, 0.218, 0.782], ["Se", "1a", 0.3997, 0.9131, 0.3283], ["Se", "1a", 0.6091, 0.586, 0.7156], ["Se", "1a", 0.7334, 0.2881, 0.1986]]}}, "values": {"formation_energy_eV_per_atom": -0.059, "energy_above_hull_meV_per_atom": 27, "cohesive_energy_eV_per_atom": 2.69, "band_gap_eV": 1.83, "gap_is_direct": false, "least_direct_gap_eV": 2.0, "density_g_per_cm3": 4.02, "volume_Å3_per_atom": 23.56, "magnetic_order": "none", "dimensions_of_bonding": 3, "is_polar": true, "nearest_neighbours_Å": {"H–Se": 1.48, "P–Se": 2.15, "Ag–Se": 2.62}, "neighbours": {"Ag": "4 Se at 2.62 to 2.74 Å [AgSe₄ tetrahedron, angles 94 to 120°]", "P": "4 Se at 2.15 to 2.33 Å", "H1 and H2": "1 Se at 1.48 to 1.49 Å, facing 1 Se at 2.59 to 2.72 Å (Se–H···Se 160 to 161°)", "Se1 and Se4": "1 P at 2.15 to 2.16 Å and 1 Ag at 2.62 to 2.66 Å (P–Se–Ag 109 to 111°)", "Se2 and Se3": "1 H at 1.48 to 1.49 Å, 1 P at 2.30 to 2.33 Å and 1 Ag at 2.65 to 2.74 Å (P–Se–Ag 104 to 109°)"}, "lowest_mixture_of_other_formulas": [{"formula": "H2Se", "space_group": "Pbcm", "share_of_atoms": 0.375, "formation_energy_eV_per_atom": -0.017, "structure_is_by_analogy": true}, {"formula": "Ag2PSe3", "space_group": "P2_12_12_1", "share_of_atoms": 0.375, "formation_energy_eV_per_atom": -0.174, "structure_is_from": "the Materials Project"}, {"formula": "P2Se7", "space_group": "P-1", "share_of_atoms": 0.225, "formation_energy_eV_per_atom": -0.056, "structure_is_by_analogy": true}, {"formula": "PSe", "space_group": "P2_1/c", "share_of_atoms": 0.025, "formation_energy_eV_per_atom": -0.102, "structure_is_from": "the Materials Project"}], "energy_above_that_mixture_meV_per_atom": 27}, "notes_on_the_results": {"notes": ["DFT reaches this structure both by itself and after a learned potential has taken the relaxation's first steps. No distortion of lower symmetry was looked for, except any that an order of spins or orbitals brings, so the crystal may be unstable against one.", "Through its 4 Se, Ag shares corners with 4 P. Through its 4 Se, P shares corners with 4 Ag.", "The formation energy is relative to fcc Ag, black P (measured enthalpies usually start from red P or else from white P, which lies higher), H₂ molecules and trigonal Se.", "No moments survive from a start with parallel spins.", "The band gap is indirect, from the zone-boundary point k = (0.5, 0.5, −0.5) to a point near k = (−0.49, 0.37, 0.26). The least direct gap lies at a point near k = (0.4, 0.35, −0.63). Here k is in the reciprocal axes of the conventional cell."]}, "run_times": {"relaxation_and_ground_state": ["The learned potential PET-MAD, first guess at the structure, which DFT may not use (8 atoms): 13 s on 4 vCPUs (AMD EPYC).", "r²SCAN single point, 2 runs (8 atoms, 48 k-points, spin-polarised): 10 s each on 4 vCPUs (AMD EPYC).", "r²SCAN single point (8 atoms, 240 k-points): 7 s on 16 vCPUs (AMD EPYC).", "r²SCAN relaxation, 2 runs (8 atoms): 13 s (36 k-points, 9 steps) and 25 s (48 k-points, 11 steps) on 4 vCPUs (AMD EPYC).", "r²SCAN single point with band energies (8 atoms, 60 k-points, bands at 197 k-points): 10 s on 16 vCPUs (AMD EPYC).", "r²SCAN single point with band energies, 3 runs (8 atoms, 60 k-points): from 6 s (bands at 15 k-points) to 11 s (bands at 53 k-points) on 4 vCPUs (AMD EPYC), summing to 25 s.", "Together these used 11 vCPU-minutes."]}}